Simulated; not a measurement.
{"formula": "KBe2PuCl8", "space_group": "R-3", "property": "relaxed structure and formation energy", "method": {"name": "r²SCAN+rVV10", "program": "dft", "known_error": "On compounds of Pa to Cm in our tests, with or without rVV10, it missed over 50 measured formation enthalpies by 0.07 to 0.08 eV per atom and 147 volumes by 2.2% on average."}, "notes": ["A learned potential took the relaxation's first steps, and DFT finished it. No distortion of lower symmetry was looked for, except any that an order of spins or orbitals brings, so the crystal may be unstable against one.", "The values with spin–orbit coupling rest on a further run, with no atom moved and the spins started along c. All the others leave it out. With Pa to Cm we haven't tested the coupling's effect on the formation energy against measurement, and it can differ much between functionals and between programs.", "The hull is built from a list of measured and predicted phases of these elements, in the same method. Most of those were relaxed by a learned potential and then loosely by DFT, which in a few left the potential's cell as it was.", "In our tests the cohesive energies of Th to Cm missed by up to 1 eV per atom.", "The density takes Pu's mass number as 244.", "A label such as Cl1 counts that element's sites, in the structure's order.", "The formation energy is relative to bcc K, hcp Be, distorted δ-Pu (not its usual form, antiferromagnetic in r²SCAN+rVV10, unlike the real metal) and Cl₂ molecules.", "Our list of phases has no other structure of this formula, so none was compared.", "A partly filled 5f shell has several states in r²SCAN, and a calculation can end in one that is up to 0.1 eV per atom above the lowest, with another gap and another ranking of the magnetic orders.", "The moments on plutonium are the spins alone, without the orbital moment, which opposes the spin and is usually as large or larger. The real moments on plutonium, and their order, may be quite different, or they may vanish. With five 5f electrons plutonium's real moment is about 1 μB at most, and with six it is zero, so a larger spin here doesn't mean a larger real moment.", "Plutonium has no stable isotope, so this crystal is radioactive.", "With spin–orbit coupling a gap in r²SCAN+rVV10 is usually too narrow, so it needn't be nearer the real one than the gap without.", "r²SCAN+rVV10 can choose the wrong magnetic order, or give one to a crystal that really has none."], "caution": "Some of these results are doubtful; see the notes after them.", "values": {"formation_energy_eV_per_atom": -2.041, "energy_above_hull_meV_per_atom": 53, "cohesive_energy_eV_per_atom": 3.95, "band_gap_eV": 1.02, "gap_is_direct": true, "least_direct_gap_eV": 1.02, "density_g_per_cm3": 3.34, "volume_Å3_per_atom": 24.26, "magnetic_order": "ferromagnetic", "kind_of_order_is_decided_in_this_method": false, "net_moment_μB_per_formula_unit": 5.0, "formation_energy_with_spin_orbit_eV_per_atom": -2.03, "band_gap_with_spin_orbit_eV": 0.9, "dimensions_of_bonding": 3, "is_polar": false, "nearest_neighbours_Å": {"Be–Cl": 1.93, "Pu–Cl": 2.74, "K–Cl": 3.49}, "neighbours": {"K": "12 Cl (6 at 3.49 and 6 at 3.54 Å) [KCl₁₂ cuboctahedron]", "Be": "4 Cl (1 at 1.93 and 3 at 2.07 Å) [BeCl₄ tetrahedron]", "Pu": "6 Cl at 2.74 Å [PuCl₆ octahedron]", "Cl1": "1 Be at 1.93 Å and 3 K at 3.54 Å", "Cl2": "1 Be at 2.07 Å, 1 Pu at 2.74 Å and 1 K at 3.49 Å"}, "lowest_mixture_of_other_formulas": [{"formula": "BeCl2", "space_group": "I4_1/acd", "share_of_atoms": 0.375, "formation_energy_eV_per_atom": -1.707, "structure_is_from": "the Materials Project"}, {"formula": "PuCl3", "space_group": "P6_3/m", "share_of_atoms": 0.333, "formation_energy_eV_per_atom": -2.514, "structure_is_from": "the Materials Project"}, {"formula": "K2BeCl4", "space_group": "Pnma", "share_of_atoms": 0.292, "formation_energy_eV_per_atom": -2.112, "structure_is_from": "the Materials Project"}], "energy_above_that_mixture_meV_per_atom": 53}, "structure": {"cell": {"a": 6.121, "c": 26.915}, "sites": [["K", "3a", 0, 0, 0], ["Be", "6c", 0, 0, 0.2557], ["Pu", "3b", 0, 0, 0.5], ["Cl", "6c", 0, 0, 0.3273], ["Cl", "18f", 0.0194, 0.3233, 0.7723]], "relaxed_in": "r²SCAN+rVV10", "before_relaxation": {"source": "a calculated one from the Alexandria database", "space_group": "R-3", "cell": {"a": 6.207, "c": 29.669}, "sites": [["K", "3a", 0, 0, 0], ["Be", "6c", 0, 0, 0.2486], ["Pu", "3b", 0, 0, 0.5], ["Cl", "6c", 0, 0, 0.3141], ["Cl", "18f", 0.0053, 0.3143, 0.7764]]}}, "notes_on_the_results": {"notes": ["Through its 4 Cl, Be shares corners with 3 Pu. Through its 6 Cl, Pu shares corners with 6 Be. That count leaves out K.", "The magnetic order is undecided, since the lowest states are too close to rank with confidence.", "The gap depends on the order: in r²SCAN+rVV10 and on the same k-points, another state, with opposed spins and no net moment, has a gap that is 0.06 eV wider.", "A distortion to a lower symmetry strains the crystal by up to 0.3% and shifts atoms by up to 0.01 Å, which is averaged out in the structure that is given. Before that averaging, Pu has 6 Cl (4 at 2.73 and 2 at 2.76 Å).", "The band gap is direct, at the zone-boundary point k = (0, 0.5, 1). Both edges of the gap belong to the majority spin. r²SCAN puts the filled 5f levels of plutonium too high and the empty ones too low, so the real gap may be much wider than r²SCAN's, as it was by 1.5 to 2 eV in our tests of three dioxides. Here k is in the reciprocal axes of the conventional cell."]}, "run_times": {"relaxation_and_ground_state": ["The learned potential PET-OMat, first guess at the structure, which DFT may not use (12 atoms): 8 s on 4 vCPUs (AMD EPYC).", "r²SCAN+rVV10 single point (12 atoms, 32 k-points, spin-polarised): 89 s on 4 vCPUs (Intel Xeon).", "r²SCAN+rVV10 single point, 17 runs (spin-polarised): from 13 s (12 atoms, 98 k-points, light settings) to 5.8 min (24 atoms, 54 k-points, light settings) on 16 vCPUs (Intel Xeon), summing to 25 min.", "r²SCAN+rVV10 relaxation, 3 runs (spin-polarised): from 50 s (12 atoms, 81 k-points, 2 steps) to 5.0 min (24 atoms, 16 k-points, 6 steps) on 16 vCPUs (Intel Xeon), summing to 9.2 min.", "r²SCAN+rVV10 single point with band energies, 3 runs (12 atoms, spin-polarised): from 52 s (24 k-points, bands at 17 k-points) to 2.0 min (140 k-points, bands at 147 k-points) on 16 vCPUs (Intel Xeon), summing to 4.8 min.", "r²SCAN+rVV10+SOC single point with band energies, 2 runs (12 atoms, 24 k-points): 3.0 min (bands at 17 k-points) and 7.0 min (with a search for the band edges over many further k-points) on 16 vCPUs (Intel Xeon).", "Together these used 13 vCPU-hours."]}}